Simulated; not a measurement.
{"formula": "ScTiCo2", "space_group": "Fm-3m", "property": "relaxed structure and formation energy", "method": {"name": "r²SCAN", "program": "dft", "known_error": "On magnetic metals in our tests, it missed measured formation enthalpies by 0.08 eV per atom and volumes by 2% on average. Its competing phases and elements may have used any of our builds. Put on one zero, their energies agreed within 0.13 meV per atom in nine of ten, but about one magnetic run in fifty ended in another state."}, "notes": ["A learned potential took the relaxation's first steps, and DFT finished it. No distortion of lower symmetry was looked for, except any that an order of spins or orbitals brings, so the crystal may be unstable against one.", "The hull is built from a list of measured and predicted phases of these elements, in the same method. Most of those were relaxed by a learned potential and then loosely by DFT, which in a few left the potential's cell as it was.", "In our tests the cohesive energies of 22 transition metals missed by 0.4 eV per atom on average, and a compound carries its elements' errors in proportion.", "The states at the Fermi level are averaged over about 0.1 eV.", "The formation energy is relative to hcp Sc (ferromagnetic in r²SCAN, unlike the real metal; the moments lower that metal by about 40 meV per Sc atom), ω-Ti (lower in r²SCAN than its usual form) and ferromagnetic fcc Co (lower in r²SCAN than its usual form).", "r²SCAN puts the magnetic metals Cr, Fe and Co too low in energy beside many of their compounds, so one that has been made can seem unstable, most of all where that element is among its competing phases. In our tests, the formation energies of CoSb, Co₂P, Zr₂Co, HfCo₂, FeGe, FeSi and Cr₃Si lay about 0.1 to 0.2 eV per atom above measured ones, but those of Pt's alloys with Cr or Fe (CrPt₃, FePt, FePt₃ and Fe₃Pt) lay about as far below.", "r²SCAN can give a metal moments that are too large, or that the real one lacks, and can choose the wrong order."], "caution": "Some of these results are doubtful; see the notes after them.", "values": {"formation_energy_eV_per_atom": -0.344, "energy_above_hull_meV_per_atom": 33, "cohesive_energy_eV_per_atom": 4.88, "band_gap_eV": 0.0, "states_at_fermi_level_per_eV_per_atom": 0.36, "unenhanced_sommerfeld_coefficient_mJ_per_K2_per_mol_of_atoms": 0.85, "density_g_per_cm3": 6.1, "volume_Å3_per_atom": 14.35, "magnetic_order": "ferrimagnetic", "kind_of_order_is_decided_in_this_method": true, "net_moment_μB_per_formula_unit": 1.06, "dimensions_of_bonding": 3, "is_polar": false, "nearest_neighbours_Å": {"Sc–Co": 2.65, "Ti–Co": 2.65}, "neighbours": {"Sc": "8 Co at 2.65 Å and 6 Ti at 3.06 Å", "Ti": "8 Co at 2.65 Å and 6 Sc at 3.06 Å", "Co": "4 Ti at 2.65 Å, 4 Sc at 2.65 Å and 6 Co at 3.06 Å"}, "lowest_mixture_of_other_formulas": [{"formula": "ScTi2Co3", "space_group": "P4/mmm", "share_of_atoms": 0.6, "formation_energy_eV_per_atom": -0.393, "structure_is_from": "OQMD"}, {"formula": "Sc3TiCo4", "space_group": "P4/mmm", "share_of_atoms": 0.4, "formation_energy_eV_per_atom": -0.333, "structure_is_from": "Alexandria"}], "energy_above_that_mixture_meV_per_atom": 25}, "structure": {"cell": {"a": 6.123}, "sites": [["Sc", "4a", 0, 0, 0], ["Ti", "4b", 0.5, 0.5, 0.5], ["Co", "8c", 0.25, 0.25, 0.25]], "relaxed_in": "r²SCAN", "before_relaxation": {"source": "a calculated one from the Alexandria database", "space_group": "Fm-3m", "cell": {"a": 6.107}, "sites": [["Sc", "4a", 0, 0, 0], ["Ti", "4b", 0.5, 0.5, 0.5], ["Co", "8c", 0.25, 0.25, 0.25]]}}, "notes_on_the_results": {"notes": ["The crystal lies 33 meV per atom above another structure of this formula, one from OQMD in space group P4/mmm. That structure has a formation energy of −0.377 eV per atom and 14.4 Å³ per atom, and is listed with 4 atoms in its primitive cell. On its own mesh of k-points, that structure's gap is zero in r²SCAN.", "The relaxed crystal is itself among the listed phases, one built by analogy with a form of ScHfCo₂."]}, "run_times": {"relaxation_and_ground_state": ["The learned potential PET-OMat, first guess at the structure, which DFT may not use (4 atoms): 13 s on 4 vCPUs (Intel Xeon).", "r²SCAN single point (4 atoms, 6×6×6 k-mesh, spin-polarised): 8 s on 4 vCPUs (Intel Xeon).", "r²SCAN relaxation (4 atoms, 9×9×9 k-mesh, spin-polarised, 5 steps): 11 s on 4 vCPUs (Intel Xeon).", "r²SCAN relaxation, 2 runs (spin-polarised): 8 s (4 atoms, 15×15×15 k-mesh, 4 steps) and 12 s (8 atoms, 360 k-points, 5 steps) on 16 vCPUs (Intel Xeon).", "r²SCAN single point, 10 runs: from 4 s (4 atoms, 8×8×8 k-mesh, light settings) to 21 s (8 atoms, 768 k-points, spin-polarised) on 4 vCPUs (Intel Xeon), summing to 94 s.", "r²SCAN single point with band energies (4 atoms, 15×15×15 k-mesh, bands at 132 k-points, spin-polarised): 11 s on 4 vCPUs (Intel Xeon).", "Together these used 14 vCPU-minutes."]}}